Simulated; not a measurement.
{"formula": "Ca4MgRh", "space_group": "C2/c", "property": "optical response and colour of a metal", "method": {"name": "r²SCAN", "program": "dft", "known_error": "In our tests on 21 metals, its reflectance near 633 nm missed the measured one by 4 percentage points in the median, but by 19 to 28 in copper, TiN and AuAl₂, and in an earlier test by 38 in VN."}, "notes": ["The spectrum is that of independent particles, without local fields or spin–orbit coupling. The free electrons' damping isn't calculated, but taken as 0.1 eV. The transitions between bands are smeared by 0.1 eV, and their lifetimes, which would smooth peaks and dips, are left out.", "A reflectance is a flat surface's at normal incidence, and the colour is that of its mirror reflection in daylight. They and ε are means over polarisations. The film is free-standing and has that mean ε, and the sunlight is AM1.5G. The sphere is far smaller than the wavelength, and a value for a range is a mean over photon energy.", "The lowest plasmon is taken as the first energy at which ε₁ rises through zero with an ε₂ under 2, or under 5 if that zero is sharp. The strongest peak of energy loss can lie far higher. Over 8 eV ε₁ often grazes zero, so the plasmon can be many eV wide, and another zero could have counted. Its energy hasn't been tested against measurement."], "structure": {"cell": {"a": 9.296, "b": 13.614, "c": 6.317, "beta": 109.39}, "sites": [["Ca", "8f", 0.1049, 0.1632, 0.0543], ["Ca", "8f", 0.2255, 0.4211, 0.3679], ["Mg", "4e", 0, 0.6252, 0.25], ["Rh", "4e", 0, 0.0006, 0.25]], "relaxed_in": "r²SCAN", "starting_structure": "a calculated one from the Alexandria database"}, "values": {"unscreened_plasma_energy_of_free_electrons_eV": 3.1, "least_unscreened_plasma_energy_over_polarisations_eV": 3.0, "polarisation_of_plasmon_and_onset": "none, as they are those of the mean ε", "lowest_plasmon_eV": 9.39, "interband_onset_eV": null, "reflectance_percent": {"450 nm": 50, "550 nm": 59, "633 nm": 67, "650 nm": 68}, "permittivity_at_633_nm": {"ε1": -8.0, "ε2": 7.2}, "interband_ε2": {"0.5 eV": 83, "0.75 eV": 47, "1 eV": 29, "1.25 eV": 18, "1.5 eV": 12, "2 eV": 6.9, "3 eV": 5.0, "5 eV": 2.7}, "plasmonic_quality_−ε1/ε2_at_633_nm": 1.1, "colour_CIELAB": {"L*": 82, "a*": 2, "b*": 10, "C*": 10}, "sunlight_absorbed_by_an_opaque_piece_percent": 33, "daylight_through_a_10_nm_film_percent": 50, "width_of_hyperbolic_range_eV": 0.0, "absorption_of_a_small_sphere_in_water_um2_per_um3": {"400 to 700 nm": 42, "700 to 1350 nm": 6.0}, "mean_interband_ε2_from_800_to_2500_nm": 33}, "ground_state": {"method": "r²SCAN", "program": "dft", "energy_above_hull_meV_per_atom": 29, "magnetic_order": "none"}, "notes_on_the_results": {"notes": ["The free electrons' plasma energy is 3.10 eV (3.3 at 16° from c, 3.0 along b and 3.0 at 36° from a). With the transitions between bands, the lowest plasmon lies at 9.39 eV, where the mean ε₁ rises through zero and ε₂, with the free electrons' part, is 0.40.", "The mean ε₂ of the transitions between bands is already over 1 at 0.3 eV, the lowest energy that is looked at, so no onset is given. A clear window, in which it stays under 1 just above the plasmon, is looked for only where the plasmon lies under 5 eV.", "At 633 nm, depending on the polarisation, the reflectance runs from 65 to 68%, a contrast of 2 points by the unrounded values.", "The absorption of a small sphere of it in water has no strong, clear peak between 0.5 and 5 eV, but rises to 109 μm² per μm³ by 5 eV. The sphere's plasmon needs ε₁ near −3.5 and a small ε₂."]}, "run_times": {"this_property": ["r²SCAN single point with independent-particle optics (12 atoms, 200 k-points, 100-point k-mesh for the optics, 220 bands, k·p interpolation between the k-points): 99 s on 16 vCPUs (AMD EPYC)."]}}